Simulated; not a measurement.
{"formula": "Sc2CoAu", "space_group": "P4/mmm", "property": "plasma frequency and Fermi velocity", "method": {"name": "r²SCAN", "program": "The DFT code and BoltzTraP2 26.3.1", "known_error": "In our tests on 28 metals, its plasma frequencies missed the measured ones by 13% in the median and were mostly too high, most of all in the magnets Fe and FeSn, at 1.7 and 2.6 times the measured."}, "notes": ["BoltzTraP2 interpolated the bands from 272 irreducible k-points. The sums over the Fermi surface are at 300 K, without spin–orbit coupling. The plasma frequency is Drude's, unscreened. All electrons are taken to have one mean free path λ, which isn't calculated. Correlations that make electrons heavier are left out.", "These are the figures of the magnetic order that is given, and can change much with that order.", "The remaining notes are on the crystal's structure and ground state.", "r²SCAN puts the magnetic metals Cr, Fe and Co too low in energy beside many of their compounds, so one that has been made can seem unstable, most of all where that element is among its competing phases.", "r²SCAN can give a metal moments that are too large, or that the real one lacks, and can choose the wrong order."], "caution": "The crystal's structure or ground state is in some doubt; see the notes after the results.", "values": {"plasma_frequency_eV": 4.79, "rms_fermi_velocity_1e5_m_per_s": 5.83, "resistivity_times_mean_free_path_1e-16_ohm_m2": 13.4, "lowest_plasma_frequency_eV": 4.52, "highest_plasma_frequency_eV": 5.27, "resistivity_times_mean_free_path_along_best_axis_1e-16_ohm_m2": 10.8, "resistivity_times_mean_free_path_along_worst_axis_1e-16_ohm_m2": 15.2, "spin_polarisation_of_current_percent": 66}, "structure": {"cell": {"a": 4.594, "c": 3.378}, "sites": [["Sc", "2e", 0, 0.5, 0.5], ["Co", "1a", 0, 0, 0], ["Au", "1c", 0.5, 0.5, 0]], "relaxed_in": "r²SCAN", "starting_structure": "a calculated one from the Alexandria database"}, "ground_state": {"method": "r²SCAN", "program": "dft", "energy_above_hull_meV_per_atom": 40, "magnetic_order": "ferromagnetic"}, "notes_on_the_results": {"notes": ["The plasma frequency is 4.52 eV in the ab plane and 5.27 along c, with a root mean square of 4.79.", "The resistivity times λ is 15.2 × 10⁻¹⁶ Ω m² in the ab plane and 10.8 along c, with a harmonic mean of 13.4.", "The mean plasma frequency is 4.36 eV for the majority spin and 1.98 eV for the minority spin, which add in squares. In these sums the two spins have 0.32 and 0.14 states per eV and atom, with root-mean-square velocities of 6.32 and 4.43 × 10⁵ m/s. With one relaxation time, the current's spin polarisation is 66%, in favour of the majority spin.", "The remaining notes are on the crystal's structure and ground state.", "The crystal lies 40 meV per atom above another structure of this formula, one from Alexandria in space group P4/mmm too but with its atoms arranged differently."]}, "run_times": {"this_property": ["r²SCAN single point with band energies, 3 runs (4 atoms, 2,800 k-points, spin-polarised): from 16 s (bands at 110 k-points) to 26 s (bands at 320 k-points) on 16 vCPUs (Intel Xeon), summing to 60 s.", "BoltzTraP2, band interpolation and Boltzmann transport, 2 runs (4 atoms, 8 bands): 12 s (110 irreducible k-points) and 16 s (272 irreducible k-points) on 4 vCPUs (AMD EPYC).", "Together these used 18 vCPU-minutes."]}}